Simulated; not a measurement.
{"formula": "TbTiGe", "space_group": "P4/nmm", "property": "electric field gradients and quadrupole couplings", "method": {"name": "r²SCAN", "program": "our DFT code", "known_error": "In our tests on 74 crystals, none a known magnet or with a U, 83 quadrupole couplings lay typically 10% from the measured ones, but small ones can be far off, and in four salts with nearly degenerate d orbitals Fe's Mössbauer splittings were mostly 1.6 to 3 times too large."}, "notes": ["The gradients are for atoms at rest. Vzz is the tensor's principal value of largest size. A coupling is the size of eQVzz/h, for the isotope's tabulated quadrupole moment Q (Stone, IAEA, INDC(NDS)-0833, 2021).", "The gradients are those of the magnetic state, whose order, uneven filling of the orbitals or slight distortion can give a site a gradient or an asymmetry that the structure's symmetry forbids. Where it makes a site's atoms differ, the largest is given. An NQR line leaves out the hyperfine field of that order, which would split it.", "In our tests on five metals of lanthanides with 4f in the core, each relaxed in both codes, our DFT code's and VASP's gradients at atoms other than the lanthanide and Pt differed by up to a quarter, and small ones and their asymmetries by more.", "Any hyperfine field from the 4f moments of Tb is left out.", "The remaining notes are on the crystal's structure and ground state.", "Tb is calculated as trivalent, with its 4f electrons held in the core, so their moment and levels are left out. Its PAW file is pslibrary's, regenerated with an added f projector that was set by agreement with VASP.", "r²SCAN can give a metal moments that are too large, or that the real one lacks, and can choose the wrong order."], "caution": "Some of these results are doubtful; see the notes after them.", "structure": {"origin_choice": 2, "cell": {"a": 4.044, "c": 7.764}, "sites": [["Tb", "2c", 0.25, 0.25, 0.3484], ["Ti", "2a", 0.75, 0.25, 0], ["Ge", "2c", 0.25, 0.25, 0.7601]], "relaxed_in": "r²SCAN", "starting_structure": "a measured one from the Crystallography Open Database"}, "values": {"sites": {"Tb": {"Vzz_1e21_V_per_m2": null}, "Ti": {"Vzz_1e21_V_per_m2": -0.53, "asymmetry": 0.0, "Vzz_axis": "along c", "isotope": "49Ti", "quadrupole_coupling_size_MHz": 3.14, "highest_NQR_line_MHz": 0.672}, "Ge": {"Vzz_1e21_V_per_m2": 1.46, "asymmetry": 0.0, "isotope": "73Ge", "quadrupole_coupling_size_MHz": 6.94, "highest_NQR_line_MHz": 1.16}}}, "ground_state": {"method": "r²SCAN", "program": "our DFT code", "energy_above_hull_meV_per_atom": 0, "magnetic_order_without_4f_moments": "ferromagnetic"}, "notes_on_the_results": {"notes": ["In 10²¹ V/m², Vzz comes out as −4.91 (asymmetry 0.00) at Tb. That isn't given as a value, since the 4f electrons are frozen as a round shell, which leaves out their own gradient.", "At Ge, a coarser mesh of k-points may change the gradient by up to a quarter, or by 0.04 × 10²¹ V/m² where it is small."]}, "run_times": {"this_property": ["Our DFT code, r²SCAN single point with electric field gradients, 2 runs (6 atoms, spin-polarised): 24 s (1,440 k-points) and 49 s (3,150 k-points) on 16 vCPUs (AMD EPYC)."]}}